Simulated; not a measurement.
{"formula": "C3H9AlCl2OSi", "space_group": "P2_1/c", "property": "spin–orbit splittings at the band edges", "method": {"name": "r²SCAN with spin–orbit coupling", "program": "dft", "known_error": "In our tests on 11 semiconductors with no atom heavier than tellurium, r²SCAN's split-off energies were typically 5% under the measured ones (in Carrier and Wei, arXiv:cond-mat/0403409), while its gaps are usually too narrow, and its spin splittings have had only one test against measurement (Sakano et al., arXiv:1205.3005)."}, "notes": ["The bands, and so the gap, were made self-consistent with spin–orbit coupling, with no atom moved.", "The crystal has an inversion, which with time reversal keeps every level twofold, so no band's spins are split.", "The remaining notes are on the crystal's structure and ground state.", "In a crystal of molecules, the gap in r²SCAN+rVV10 was typically 35 to 45% narrower than by G₀W₀ in our tests."], "values": {"r²SCAN_gap_without_the_coupling_eV": 6.12, "r²SCAN_gap_with_the_coupling_eV": 6.12, "valence_top_at": "Γ", "conduction_bottom_at": "Γ", "valence_spin_splitting_meV": 0, "valence_spin_splitting_coefficient_α_eV_Å": 0, "conduction_spin_splitting_meV": 0, "conduction_spin_splitting_coefficient_α_eV_Å": 0}, "structure": {"cell": {"a": 6.713, "b": 9.236, "c": 14.397, "beta": 105.31}, "sites": [["Al", "4e", 0.0321, 0.0617, 0.4216], ["H", "4e", 0.0404, 0.0274, 0.1494], ["H", "4e", 0.0998, 0.6051, 0.4609], ["H", "4e", 0.1284, 0.6742, 0.3502], ["H", "4e", 0.1895, 0.1178, 0.7672], ["H", "4e", 0.3072, 0.1361, -0.0137], ["H", "4e", 0.3909, 0.2456, 0.7901], ["H", "4e", 0.4216, 0.0791, 0.735], ["H", "4e", 0.4602, 0.0794, 0.0993], ["H", "4e", 0.5069, 0.2497, 0.053], ["Si", "4e", 0.1989, 0.2447, 0.6182], ["C", "4e", 0.0181, 0.6293, 0.3862], ["C", "4e", 0.3113, 0.1644, 0.7387], ["C", "4e", 0.3861, 0.1739, 0.0588], ["O", "4e", 0.0967, 0.0973, 0.5492], ["Cl", "4e", 0.1633, 0.7231, 0.1563], ["Cl", "4e", 0.2848, 0.0032, 0.3689]], "relaxed_in": "r²SCAN+rVV10", "starting_structure": "a measured one from the Crystallography Open Database"}, "ground_state": {"method": "r²SCAN+rVV10", "program": "dft", "energy_above_hull_meV_per_atom": 16, "magnetic_order": "none"}, "notes_on_the_results": {"notes": ["Without the coupling, neither edge is a threefold level that lies clear of the other bands, so no split-off energy is given.", "The remaining notes are on the crystal's structure and ground state.", "Its volume ends 6% smaller than in the measured structure from which it began. The calculation leaves out thermal and zero-point expansion."]}, "run_times": {"this_property": ["r²SCAN single point, 2 runs (68 atoms): 10 s (12 k-points) and 20 s (48 k-points) on 16 vCPUs (AMD EPYC).", "r²SCAN single point with band energies, 2 runs (68 atoms, 12 k-points): 10 s (bands at 5 k-points) and 30 s (bands at 55 k-points) on 16 vCPUs (AMD EPYC).", "r²SCAN+SOC single point with band energies (68 atoms, 12 k-points, with a search for the band edges over many further k-points): 31 s on 16 vCPUs (AMD EPYC).", "Together these used 27 vCPU-minutes."]}}